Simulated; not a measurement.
{"formula": "Cr3Ni2N", "space_group": "P4_132", "property": "electric field gradients and quadrupole couplings", "method": {"name": "r²SCAN", "program": "our DFT code", "known_error": "In our tests on 74 crystals, none a known magnet or with a U, 83 quadrupole couplings lay typically 10% from the measured ones, but small ones can be far off, and in four salts with nearly degenerate d orbitals Fe's Mössbauer splittings were mostly 1.6 to 3 times too large."}, "notes": ["The gradients are for atoms at rest. Vzz is the tensor's principal value of largest size. A coupling is the size of eQVzz/h, for the isotope's tabulated quadrupole moment Q (Stone, IAEA, INDC(NDS)-0833, 2021).", "The gradient at Ni is less sure than the known error says. In our repeats of gradients over 0.3 × 10²¹ V/m² that passed our other checks, our DFT code's and VASP's sizes differed by over a quarter at 17 of 48 sites of Ni and 12 of 44 of Ir, against 4% of all others.", "The remaining notes are on the crystal's structure and ground state.", "r²SCAN can give a metal moments that are too large, or that the real one lacks, and can choose the wrong order.", "r²SCAN puts the magnetic metals Cr, Fe and Co too low in energy beside many of their compounds, so this crystal's energy above the hull may be too high."], "caution": "Some of these results are doubtful; see the notes after them.", "values": {"sites": {"Cr": {"Vzz_1e21_V_per_m2": -4.27, "asymmetry": 0.49, "isotope": "53Cr", "quadrupole_coupling_size_MHz": 15.5, "highest_NQR_line_MHz": 8.05}, "Ni": {"Vzz_1e21_V_per_m2": 1.85, "asymmetry": 0.3, "isotope": "61Ni", "quadrupole_coupling_size_MHz": 7.25, "highest_NQR_line_MHz": 3.68}, "N": {"Vzz_1e21_V_per_m2": -0.89, "asymmetry": 0.04, "isotope": "14N", "quadrupole_coupling_size_MHz": 0.439, "highest_NQR_line_MHz": 0.334}}}, "structure": {"cell": {"a": 6.371}, "sites": [["Cr", "12d", 0.125, 0.2072, 0.4572], ["Ni", "8c", 0.07, 0.07, 0.07], ["N", "4a", 0.375, 0.375, 0.375]], "relaxed_in": "r²SCAN", "starting_structure": "a calculated one from the Alexandria database"}, "ground_state": {"method": "r²SCAN", "program": "our DFT code", "energy_above_hull_meV_per_atom": 67, "magnetic_order": "antiferromagnetic"}, "notes_on_the_results": {"notes": ["Among the atoms of N, Vzz lies along 4 different directions.", "By Löwdin's projections, N's p orbital along the axis of Vzz holds 1.45 electrons, and the two across it 1.42 each on average. These counts move charge from anions to cations, so they compare only between sites with like neighbours, and to about 0.03 electron. In our tests an imbalance of under 0.2 electron followed the gradient poorly.", "At Cr and Ni, a coarser mesh of k-points may change the gradient by up to a quarter, or by 0.04 × 10²¹ V/m² where it is small.", "The gradients are those of the magnetic state, whose order, uneven filling of the orbitals or slight distortion can give a site a gradient or an asymmetry that the structure's symmetry forbids. Where it makes a site's atoms differ, the largest is given. Vzz runs from −0.89 to +0.59 at N, from −4.27 to +3.22 at Cr and from −1.46 to +1.85 at Ni. An NQR line leaves out the hyperfine field of that order, which would split it.", "The remaining notes are on the crystal's structure and ground state.", "A non-collinear magnetic order, of which none was calculated, is likely to be lower.", "In its magnetic order, a distortion shifts atoms by up to 0.07 Å, which is averaged out in the structure that is given."]}, "run_times": {"this_property": ["Our DFT code, r²SCAN single point with electric field gradients, 2 runs (48 atoms, spin-polarised): 3.5 min (120 k-points) and 10 min (200 k-points) on 16 vCPUs.", "Our DFT code, r²SCAN single point (48 atoms, 250 k-points, spin-polarised): 22 min on 16 vCPUs (Intel Xeon).", "Together these used 9.7 vCPU-hours."]}}